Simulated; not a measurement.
{"formula": "NpO2(SO4)", "space_group": "P2_1/c", "property": "relaxed structure and formation energy", "method": {"name": "r²SCAN+U (U = 1 eV on Np)", "program": "dft", "known_error": "On 18 oxides and halides of Np and Pu in our tests, each left out of the fit of its elements' energies, it missed measured formation enthalpies by 0.04 eV per atom on average, but, partly against estimated enthalpies, it put some halides 0.05 to 0.27 too low."}, "notes": ["The values with spin–orbit coupling rest on a further run, with no atom moved and the spins started along c. All the others leave it out.", "The hull is built from a list of measured and predicted phases of these elements, in the same method. Most of those were relaxed by a learned potential and then loosely by DFT, which in a few left the potential's cell as it was.", "The energies of the metals with a U, and of O₂, F₂ and Cl₂, each have a shift that is fitted to measured formation enthalpies.", "A label such as O1 counts that element's sites, in the structure's order.", "The formation energy is relative to Np's fitted energy, orthorhombic S₈ and O₂'s fitted energy.", "Our list of phases has no other structure of this formula, so none was compared.", "The moments on neptunium are the spins alone, without the orbital moment, which opposes the spin and is usually as large or larger. The real moments on neptunium, and their order, may be quite different, or they may vanish.", "Neptunium has no stable isotope, so this crystal is radioactive.", "The formation energy isn't corrected for spin–orbit coupling.", "In our tests on NpO₂ and PuO₂, the gap in r²SCAN+U was 0.9 to 1.4 eV too narrow (against the measured gaps in McCleskey et al., J. Appl. Phys. 113, 013515, 2013).", "With spin–orbit coupling a gap in r²SCAN+U is usually too narrow, so it needn't be nearer the real one than the gap without.", "r²SCAN+U can choose the wrong magnetic order, or give one to a crystal that really has none."], "caution": "Some of these results are doubtful; see the notes after them.", "structure": {"cell": {"a": 6.756, "b": 5.84, "c": 12.817, "beta": 102.58}, "sites": [["Np", "4e", 0.1859, 0.2326, 0.337], ["S", "4e", 0.2788, 0.5408, 0.1044], ["O", "4e", 0.107, 0.5323, 0.7739], ["O", "4e", 0.1097, 0.7056, 0.0953], ["O", "4e", 0.2575, 0.4932, 0.398], ["O", "4e", 0.2463, 0.1571, 0.6702], ["O", "4e", 0.2885, 0.0405, 0.4969], ["O", "4e", 0.4698, 0.656, 0.1531]], "relaxed_in": "r²SCAN+U (U = 1 eV on Np)", "before_relaxation": {"source": "a guess, made by putting other elements into another crystal's structure, and relaxing or resizing it with learned potentials", "space_group": "P2_1/c", "cell": {"a": 6.783, "b": 5.784, "c": 12.889, "beta": 103.04}, "sites": [["Np", "4e", 0.1818, 0.2433, 0.3396], ["S", "4e", 0.2817, 0.5466, 0.1058], ["O", "4e", 0.1009, 0.5251, 0.773], ["O", "4e", 0.1156, 0.7141, 0.0977], ["O", "4e", 0.2488, 0.5103, 0.4023], ["O", "4e", 0.2594, 0.141, 0.6793], ["O", "4e", 0.2767, 0.0516, 0.5003], ["O", "4e", 0.4744, 0.6658, 0.1445]]}}, "values": {"formation_energy_eV_per_atom": -2.234, "energy_above_hull_meV_per_atom": 0, "band_gap_eV": 1.81, "gap_is_direct": false, "least_direct_gap_eV": 1.82, "density_g_per_cm3": 4.91, "volume_Å3_per_atom": 15.43, "magnetic_order": "ferromagnetic", "kind_of_order_is_decided_in_this_method": false, "net_moment_μB_per_formula_unit": 1.0, "band_gap_with_spin_orbit_eV": 1.49, "dimensions_of_bonding": 3, "is_polar": false, "nearest_neighbours_Å": {"S–O": 1.47, "Np–O": 1.73}, "neighbours": {"Np": "7 O (2 at 1.73 to 1.77 and 5 at 2.31 to 2.57 Å, the nearest two 179° apart) [distorted NpO₇ pentagonal bipyramid]", "S": "4 O (2 at 1.47 and 2 at 1.48 Å)", "O1": "2 Np at 1.77 and 2.57 Å (147° apart)", "O2, O4, O5 and O6": "1 S at 1.47 to 1.48 Å and 1 Np at 2.31 to 2.35 Å", "O3": "1 Np at 1.73 Å"}, "lowest_mixture_of_other_formulas": [{"formula": "NpS2O9", "space_group": "P-1", "share_of_atoms": 0.75, "formation_energy_eV_per_atom": -1.926, "structure_is_by_analogy": true}, {"formula": "NpO3", "space_group": "I4/mcm", "share_of_atoms": 0.25, "formation_energy_eV_per_atom": -2.846, "structure_is_by_analogy": true}], "energy_above_that_mixture_meV_per_atom": -78}, "notes_on_the_results": {"notes": ["DFT reaches this structure both by itself and after a learned potential has taken the relaxation's first steps. No distortion of lower symmetry was looked for, except any that an order of spins or orbitals brings, so the crystal may be unstable against one.", "The lowest orders that were compared lie within 1 meV per magnetic atom of each other, so in this method the crystal would order only below about 10 K, if at all, unless other pairs of spins couple more strongly.", "Through its 7 O, Np shares corners with 2 Np and 4 S. Through its 4 O, S shares corners with 4 Np.", "The relaxed crystal is itself among the listed phases, one built by analogy with a form of USO₆.", "The magnetic order is undecided, since the lowest states are too close to rank with confidence.", "The gap depends on the order: in r²SCAN+U and on the same k-points, another state, with opposed spins and no net moment, has a gap that is 0.07 eV wider.", "Occupations of the f shells' natural orbitals, out of 1 for each spin, with U = 1 eV on Np: Np, majority 1.00, 0.64, 0.29 × 2, 0.10, 0.08, 0.03 and minority 0.61, 0.26 × 2, 0.08, 0.06, 0.03, 0.01. These 5f orbitals are found without spin–orbit coupling, which would mix them, so the real states are combinations of them.", "The electrons with a U may settle in several states, and this is the lowest that a search found in this cell.", "The band gap is indirect, from the zone-boundary point k = (0, 0.5, 0) to a point near k = (0.31, 0, −0.01). Both edges of the gap belong to the majority spin. The least direct gap within one spin lies at a point near k = (0, 0.43, 0). Here k is in the reciprocal axes of the conventional cell."]}, "run_times": {"relaxation_and_ground_state": ["The learned potential PET-OMat, first guess at the structure, which DFT may not use (32 atoms): 13 s on 4 vCPUs (Intel Xeon).", "r²SCAN+U single point, 24 runs (spin-polarised): from 14 s (32 atoms, 24 k-points, light settings) to 5.7 min (32 atoms, 105 k-points) on 16 vCPUs, summing to 27 min.", "r²SCAN+U single point, 3 runs (32 atoms, light settings): from 36 s (12 k-points, spin-polarised) to 74 s (24 k-points) on 4 vCPUs (Intel Xeon), summing to 2.8 min.", "r²SCAN+U search for the lowest filling of the orbitals, 3 runs (32 atoms, 9 k-points, spin-polarised, light settings): 64 s to 6.7 min each on 4 vCPUs (Intel Xeon), summing to 14 min.", "r²SCAN+U relaxation, 2 runs (32 atoms, spin-polarised): 3.4 min (24 k-points, 9 steps) and 4.0 min (12 k-points, 10 steps) on 16 vCPUs.", "r²SCAN+U single point with band energies, 4 runs (32 atoms, spin-polarised): from 28 s (12 k-points, bands at 20 k-points) to 1.8 min (105 k-points, bands at 78 k-points) on 16 vCPUs (Intel Xeon), summing to 5.4 min.", "r²SCAN+U+SOC single point with band energies, 2 runs (32 atoms, 12 k-points): 4.0 min (bands at 20 k-points) and 43 min (with a search for the band edges over many further k-points) on 16 vCPUs (Intel Xeon).", "Together these used 24 vCPU-hours."]}}